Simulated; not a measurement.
{"formula": "K3Sc3HfSe8", "space_group": "R-3m", "property": "effective masses", "method": {"name": "r²SCAN+rVV10 without spin–orbit coupling or phonons, as the bare bands' conductivity masses, averaged over each edge's carriers at 300 K", "program": "The DFT code and BoltzTraP2 26.3.1", "known_error": "In our tests against HSE06 with spin–orbit coupling, r²SCAN's mean masses were 8% off for the electrons of 12 semiconductors and 13% off for the holes of nine, which were mostly too light."}, "notes": ["A carrier's mass is the harmonic mean over directions.", "The distance to the next band is the least at one k-point, among the states within 0.1 eV of the edge.", "Spin–orbit coupling splits a degenerate valence top, and can make the holes' density-of-states mass lighter.", "The remaining notes are on the crystal's structure and ground state.", "The gap in r²SCAN+rVV10 is typically 20 to 30% too narrow, by our tests.", "With spin–orbit coupling a gap in r²SCAN+rVV10 is usually too narrow, so it needn't be nearer the real one than the gap without."], "values": {"electron_mass_mₑ": 0.78, "electron_masses_by_direction_mₑ": {"in the ab plane": 0.62, "along c": 1.6}, "electron_density_of_states_mass_mₑ": 0.76, "effective_density_of_conduction_states_at_300_K_per_cm3": 1.7e+19, "conduction_bottom_at": "Γ", "distance_to_the_next_conduction_band_eV": 0.11, "hole_mass_mₑ": 0.56, "hole_masses_by_direction_mₑ": {"in the ab plane": 0.38, "along c": 7.6}, "hole_density_of_states_mass_mₑ": 1.4, "effective_density_of_valence_states_at_300_K_per_cm3": 4.3e+19, "valence_top_at": "Γ", "distance_to_the_next_valence_band_eV": 0.0}, "structure": {"cell": {"a": 7.808, "c": 22.969}, "sites": [["K", "9d", 0.5, 0, 0.5], ["Sc", "9e", 0.5, 0, 0], ["Hf", "3a", 0, 0, 0], ["Se", "6c", 0, 0, 0.2679], ["Se", "18h", 0.1653, 0.8347, 0.0654]], "relaxed_in": "r²SCAN+rVV10", "starting_structure": "a calculated one from the Alexandria database"}, "ground_state": {"method": "r²SCAN+rVV10", "program": "dft", "energy_above_hull_meV_per_atom": 1, "magnetic_order": "none"}, "notes_on_the_results": {"notes": ["Two bands meet at the valence top, to within 5 meV."]}, "run_times": {"this_property": ["r²SCAN+rVV10 single point with band energies, 6 runs (15 atoms, 25 k-points): from 14 s (bands at 24 k-points) to 49 s (bands at 320 k-points) on 16 vCPUs (Intel Xeon), summing to 2.9 min.", "BoltzTraP2, band interpolation and Boltzmann transport (15 atoms, 5 bands, 371 irreducible k-points): 14 s on 4 vCPUs (AMD EPYC).", "Together these used 48 vCPU-minutes."]}}